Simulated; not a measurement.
{"formula": "Ta2Ge", "space_group": "Pnma", "property": "dilute substitutional solute", "of": {"solute": "As"}, "method": {"name": "r²SCAN supercell, relaxed in a fixed cell and corrected for its strain", "program": "dft", "known_error": "In pure non-magnetic metals, plain r²SCAN missed 22 measured heats of solution by 0.13 eV on average and up to 0.5, 32 changes of volume by 0.6 Å³ and up to 3.8, with transition metals' the worst, and 18 bindings with a vacancy by 0.07 eV and up to 0.2, and all three heats at saturation were 0.3 to 0.7 eV too high; no compound was checked."}, "notes": ["One atom of As took the place of one of Ge or Ta in a supercell of 48 atoms that repeats every 9.8 Å, and the atoms were relaxed in the fixed cell. Each of three unlike sites was calculated.", "An element's sites are numbered in the order in which the structure lists them.", "The values leave out spin–orbit coupling."], "structure": {"cell": {"a": 6.804, "b": 3.522, "c": 8.443}, "sites": [["Ta", "4c", 0.0444, 0.25, 0.169], ["Ta", "4c", 0.1393, 0.25, 0.563], ["Ge", "4c", 0.2493, 0.25, 0.8584]], "relaxed_in": "r²SCAN", "starting_structure": "a calculated one from the Open Quantum Materials Database"}, "values": {"replaces": "Ge", "heat_of_solution_from_its_element_eV": -0.91, "chemical_potential_of_the_replaced_atom_for_that_heat_from_its_element_eV": -0.87, "heat_of_solution_at_saturation_eV": 0.25, "change_of_volume_Å3_per_solute_atom": -0.2}, "ground_state": {"method": "r²SCAN", "program": "dft", "energy_above_hull_meV_per_atom": 6, "magnetic_order": "none"}, "notes_on_the_results": {"notes": ["Its heat of solution on Ge is −0.91 eV, counted from black As (space group Cmce, not its usual form), so dissolving it gives off heat. That is for the growth of the host that favours the solute most, with a chemical potential, counted from the element at 0 K, of −0.87 eV for Ge, in equilibrium with solid Ta₅Ge₃ from our own calculations and solid Ta₃Ge from the Materials Project. The heat would be 2.03 eV on Ta1 and 2.99 eV on Ta2, in the growth that favours each. At saturation the heat on Ge is 0.25 eV, with chemical potentials, counted from the elements at 0 K, of −1.16 eV for As and −0.87 eV for Ge, in equilibrium with solid Ta₃Ge from the Materials Project and solid Ta₃As from the Materials Project. The higher the heat at saturation, the less dissolves.", "With the As on Ge, relaxing moves the nearest atoms: 9 Ta by under 0.01 Å on average. The As stays on the site, and as nearest neighbours has 9 Ta at 2.57 to 3.02 Å. By the cell's stress and the host's bulk modulus, each atom of As would hardly change the crystal's volume, by −0.2 Å³. This state has no moments, and no run started with one on the solute.", "On Ta1 the As would change the volume by +5.6 Å³, ends 0.89 Å off the site, and has 3 Ge at 2.53 to 2.83 Å and 5 Ta at 2.76 to 2.83 Å. On Ta2 it would change the volume by +0.4 Å³, and has 4 Ge at 2.46 to 2.87 Å and 6 Ta at 2.71 to 2.94 Å.", "No site between the atoms was calculated. Each cell was relaxed again after the As had been pushed 0.3 Å off its place, so that no symmetry could hold it. That gained no more than 0.02 eV. A lower form may still have been missed. Zero-point motion and the entropy of vibrations are left out."]}, "run_times": {"this_property": ["Choice of a supercell: 3 s on 16 vCPUs (AMD EPYC).", "r²SCAN single point, 9 runs: from 12 s (12 atoms, 864 k-points) to 3.9 min (48 atoms, 6×6×6 k-mesh) on 16 vCPUs, summing to 15 min.", "r²SCAN relaxation in a fixed cell, 9 runs (48 atoms, 3×3×3 k-mesh): from 24 s (4 steps) to 78 s (8 steps) on 16 vCPUs, summing to 7.2 min.", "Together these used 5.9 vCPU-hours.", "Its runs, timed or not, include those on the perfect crystal, but not any shared ones behind its elements' energies and its competing phases."]}}